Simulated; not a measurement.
{"material": "amorphous SiO₂/largely crystalline HfO₂ with an oxide layer of Ac, at 10.9×10¹⁴ cations/cm²", "family": "thinner and thicker dipole layers between amorphous silica and largely crystalline hafnia", "design": {"dopant": "Ac", "codopant": null, "share": 50, "cations": 12}, "added_cations_1e14_per_cm2": {"Ac": 10.88}, "method": "Learned potentials made this structure. NEP89 quenched the two films, and PET-MAD relaxed them, and then, with every mass set to 25 u, melted the middle of the stack at 5000 K, held it at 3200 K for 4.5 ps, cooled it to 1400 K in 9 ps and then to 100 K, and relaxed it. r²SCAN at 500 eV (PAW, Γ point, dipole correction) then relaxed it for up to 12 steps, towards 0.12 eV/Å. Atoms tagged 0 stayed where the potentials put them, and those tagged 2 moved as one body. The undoped stacks' and crystalline oxides' values were calculated beforehand in the DFT code, with the same PAW files. A threshold shift is the vacuum step of a blank, which is the same stack with a layer of HfO₂, less this stack's. The blank's layer has as many cations as this one. What HSE06 adds to the blank is taken from a blank with eight. No cell was tested for whether bonds still join the silica to the hafnia.", "check_against_measurements": "At this dose the method failed its check. With La, Al and Y, mean shifts from the blank were 0.37 V off, where predicting no shift gives 0.29, though the three came out in the measured order. From the stack with no layer, which wasn't the check's zero, they were 0.20 V off. The measured values were interpolated or scaled from other doses, and the other elements and quantities are unchecked at this one. No measured shift was compared for Ac.", "limits": "There is no silicon channel, gate metal or fixed charge, and the layer was put at the interface by hand. The potentials have no explicit long-range electrostatics. PET-MAD's energies favour large dipoles more than r²SCAN's do, so it probably exaggerates differences between layers. The slab's free faces can set its gap. The melt's height is fixed by an assumed volume for each oxide, which the added thickness mostly repeats.", "note": "This is one small glass. Its step scatters from glass to glass by 0.6 to 1.2 V, depending on the layer, so only the mean of many is a prediction. A state's shares are as the DFT code divides it among the atoms, and another division would give other shares.", "zero_of_the_shifts": "The blank only adds HfO₂ to HfO₂, which should shift nothing, yet its vacuum step lies 0.41 ± 0.05 V from that of the stack with no layer, for an unknown cause. So the zero of these shifts is unsure by about that much, and those from the blank were mostly more negative than the measured ones.", "threshold_shift_of_all_cells_V": {"mean": -0.761, "standard_error": 0.081, "cells": 127, "mean_from_the_stack_with_no_layer": -0.349}, "r2SCAN": {"vacuum_step_hafnia_less_silica_eV": -0.99, "slab_gap_eV": 3.817, "highest_filled_state_shares": {"O": 0.88, "Si": 0.0, "Hf": 0.01, "Ac": 0.11}, "lowest_empty_state_shares": {"O": 0.61, "Si": 0.07, "Hf": 0.11, "Ac": 0.21}, "threshold_shift_V": -1.002, "largest_force_left_eV_per_angstrom": 0.07, "dopants": {"Ac": {"effective_coordination_number": 5.59, "oxygen_bond_angstrom": 2.524, "share_of_its_oxygens_on_Si": 0.49, "share_of_its_oxygens_on_Hf": 0.32}}, "Si_O_Si_bridges": 42, "oxygens_on_one_Si": 12, "O_O_bonds": 0}, "structure_from_the_learned_potentials": {"cell_angstrom": [10.5, 10.5, 32.0], "elements": "O O Si O Si Si Si O O O O Si O O O O O O O Si O Si O Si O Si Si O O Si O Si O O O O O Si O O Si O Si Si O O Si O O O O Si Si O O O Si O Si O O O O O O O O Si O Si Si O Hf O O Hf O Hf O O Hf O Hf O O O O O Hf Hf O O Hf O O O O Hf O O Hf O O O O O O O Hf Hf O O O O Hf O Hf O Hf Hf O O Hf Hf Hf O O Hf O O Hf O Hf O O O O Hf O Hf O O O O Ac O O O O Ac O O O Ac O Ac O O O Ac Ac Ac O O O O O O O Ac Ac Ac Ac Ac", "tags": "011100011011011010010101011011011011110001000101111110110001100010011101221111111222212112211211212112111122122121222221122211212222211122112121111111111111111111111111111111", "positions_angstrom": [[1.367, 3.552, 9.076], [2.699, 5.647, 10.682], [6.712, 5.062, 9.623], [4.041, 3.614, 13.979], [2.68, 0.043, 7.281], [1.785, 3.06, 7.58], [7.221, 2.867, 5.965], [2.463, 1.631, 13.227], [9.065, 0.354, 10.517], [1.906, 1.447, 7.513], [6.54, 10.216, 11.634], [5.459, 0.963, 11.338], [5.672, 4.278, 8.668], [2.346, 9.649, 12.915], [6.778, 4.464, 13.105], [3.459, 10.0, 8.627], [9.804, 5.496, 13.359], [0.466, 3.497, 6.655], [2.461, 7.602, 8.607], [0.204, 4.274, 12.876], [6.526, 1.433, 5.564], [3.48, 6.73, 11.667], [8.234, 2.994, 7.317], [7.474, 0.207, 10.313], [9.153, 5.465, 6.587], [6.09, 5.93, 13.527], [4.199, 9.395, 16.09], [6.089, 9.77, 6.798], [9.392, 0.286, 13.896], [8.923, 1.785, 13.746], [8.081, 5.749, 8.905], [10.396, 9.909, 10.749], [0.401, 4.393, 11.257], [5.876, 3.805, 6.178], [10.18, 2.897, 13.572], [9.911, 8.69, 11.705], [6.351, 6.278, 10.568], [1.862, 4.239, 10.488], [10.291, 7.312, 7.9], [7.688, 7.738, 7.375], [4.943, 3.433, 7.488], [4.848, 10.103, 19.412], [8.811, 6.591, 7.708], [9.366, 3.856, 6.435], [3.839, 0.305, 6.133], [3.795, 8.049, 10.752], [5.399, 0.698, 6.53], [2.837, 3.243, 11.344], [1.003, 8.213, 14.812], [8.082, 2.188, 12.395], [4.69, 6.159, 12.632], [2.28, 8.415, 13.891], [6.925, 3.244, 12.038], [5.242, 8.067, 8.588], [7.348, 3.921, 10.629], [6.4, 1.441, 10.058], [3.756, 8.474, 9.159], [8.5, 3.417, 5.045], [6.584, 8.789, 7.965], [3.9, 0.533, 11.301], [2.426, 7.112, 12.884], [1.533, 9.385, 6.984], [3.312, 3.668, 7.278], [7.314, 9.8, 9.014], [5.278, 0.1, 15.84], [0.505, 9.265, 9.377], [5.182, 1.82, 7.72], [2.444, 0.48, 12.078], [5.558, 2.327, 12.244], [2.894, 3.161, 12.988], [1.046, 8.33, 8.163], [1.098, 0.469, 11.182], [8.337, 9.802, 25.42], [4.839, 0.737, 26.948], [8.36, 7.071, 23.012], [1.463, 0.29, 21.362], [1.37, 9.556, 23.271], [6.72, 3.025, 22.779], [8.336, 9.591, 23.304], [1.108, 1.85, 22.622], [10.118, 3.154, 22.883], [10.084, 5.67, 25.139], [1.333, 4.55, 25.424], [3.087, 0.414, 25.136], [3.085, 5.661, 25.13], [8.391, 5.458, 19.406], [10.087, 0.419, 25.128], [3.069, 6.782, 21.24], [1.271, 5.697, 21.396], [6.587, 7.137, 26.521], [1.335, 0.736, 26.949], [4.834, 3.949, 23.077], [4.845, 10.471, 21.336], [1.332, 3.178, 26.899], [6.538, 6.636, 21.288], [1.346, 4.352, 23.253], [4.832, 3.179, 26.902], [8.319, 5.682, 21.449], [3.085, 3.135, 24.942], [6.641, 9.307, 21.3], [4.786, 5.548, 21.32], [8.334, 5.989, 26.955], [10.099, 4.274, 21.218], [8.628, 1.97, 22.266], [2.98, 9.374, 21.218], [1.072, 8.889, 18.792], [10.086, 8.392, 24.942], [6.586, 8.391, 24.938], [6.53, 8.01, 22.864], [10.087, 7.14, 26.527], [4.836, 5.988, 26.944], [6.722, 4.111, 21.138], [10.087, 3.143, 24.941], [8.33, 4.341, 23.257], [3.087, 7.134, 26.517], [3.086, 8.387, 24.934], [10.088, 1.886, 26.522], [6.588, 0.418, 25.131], [6.587, 1.884, 26.526], [2.94, 3.022, 22.775], [3.437, 1.381, 21.777], [8.337, 0.736, 26.948], [1.336, 9.801, 25.42], [3.086, 1.884, 26.527], [10.088, 8.285, 22.812], [5.691, 5.714, 15.08], [8.336, 8.431, 26.894], [3.041, 8.094, 22.872], [4.835, 8.429, 26.892], [8.338, 3.178, 26.896], [4.836, 4.546, 25.424], [6.587, 5.666, 25.132], [8.336, 4.553, 25.426], [1.344, 1.233, 19.657], [10.375, 2.864, 17.712], [10.02, 6.942, 21.137], [1.338, 8.43, 26.893], [4.838, 9.8, 25.42], [7.276, 3.684, 17.294], [8.159, 0.145, 21.508], [1.338, 5.988, 26.95], [6.266, 1.311, 21.895], [6.581, 3.139, 24.945], [2.899, 9.935, 16.878], [0.704, 0.261, 17.499], [8.086, 2.34, 15.017], [8.194, 0.681, 19.57], [3.649, 8.459, 14.805], [2.93, 4.211, 21.16], [3.287, 8.151, 19.017], [10.08, 9.835, 21.362], [4.946, 8.244, 17.018], [1.283, 5.037, 16.555], [5.671, 2.697, 15.604], [4.028, 3.997, 16.85], [6.412, 6.025, 17.676], [7.222, 7.07, 13.309], [8.818, 6.503, 16.36], [4.796, 9.466, 23.205], [9.137, 8.515, 14.718], [8.567, 3.061, 19.225], [2.136, 3.813, 18.449], [4.778, 6.878, 23.02], [9.221, 9.527, 16.841], [7.462, 7.938, 18.564], [1.743, 4.277, 13.465], [1.329, 5.81, 19.386], [4.651, 5.844, 19.362], [1.259, 7.041, 22.98], [6.854, 9.952, 17.935], [9.536, 4.336, 15.883], [3.141, 5.587, 15.252], [8.618, 6.695, 11.437], [9.819, 7.299, 18.497]]}, "structure_after_r2SCAN": {"cell_angstrom": [10.5, 10.5, 32.0], "elements": "O O Si O Si Si Si O O O O Si O O O O O O O Si O Si O Si O Si Si O O Si O Si O O O O O Si O O Si O Si Si O O Si O O O O Si Si O O O Si O Si O O O O O O O O Si O Si Si O Hf O O Hf O Hf O O Hf O Hf O O O O O Hf Hf O O Hf O O O O Hf O O Hf O O O O O O O Hf Hf O O O O Hf O Hf O Hf Hf O O Hf Hf Hf O O Hf O O Hf O Hf O O O O Hf O Hf O O O O Ac O O O O Ac O O O Ac O Ac O O O Ac Ac Ac O O O O O O O Ac Ac Ac Ac Ac", "tags": "011100011011011010010101011011011011110001000101111110110001100010011101221111111222212112211211212112111122122121222221122211212222211122112121111111111111111111111111111111", "positions_angstrom": [[1.367, 3.552, 9.076], [2.581, 5.685, 10.667], [6.701, 5.086, 9.625], [3.981, 3.653, 14.0], [2.68, 0.043, 7.281], [1.785, 3.06, 7.58], [7.221, 2.867, 5.965], [2.389, 1.668, 13.207], [9.048, 0.474, 10.408], [1.906, 1.447, 7.513], [6.529, 10.307, 11.613], [5.43, 1.038, 11.298], [5.672, 4.278, 8.668], [2.308, 9.675, 12.824], [6.688, 4.608, 13.032], [3.459, 10.0, 8.627], [9.718, 5.508, 13.336], [0.466, 3.497, 6.655], [2.461, 7.602, 8.607], [0.127, 4.274, 12.908], [6.526, 1.433, 5.564], [3.349, 6.772, 11.663], [8.234, 2.994, 7.317], [7.454, 0.272, 10.278], [9.153, 5.465, 6.587], [5.942, 6.008, 13.542], [3.647, 9.402, 16.222], [6.089, 9.77, 6.798], [9.168, 0.463, 14.106], [8.772, 1.966, 13.846], [8.081, 5.749, 8.905], [10.351, 9.992, 10.698], [0.337, 4.319, 11.276], [5.876, 3.805, 6.178], [10.12, 2.946, 13.69], [9.798, 8.81, 11.641], [6.29, 6.304, 10.535], [1.802, 4.239, 10.516], [10.291, 7.312, 7.9], [7.688, 7.738, 7.375], [4.943, 3.433, 7.488], [4.17, 10.422, 19.483], [8.811, 6.591, 7.708], [9.366, 3.856, 6.435], [3.839, 0.305, 6.133], [3.747, 8.07, 10.745], [5.399, 0.698, 6.53], [2.823, 3.291, 11.36], [0.608, 8.313, 14.556], [8.051, 2.309, 12.411], [4.545, 6.222, 12.643], [1.98, 8.471, 13.796], [6.877, 3.34, 12.045], [5.242, 8.067, 8.588], [7.34, 3.953, 10.618], [6.352, 1.469, 9.985], [3.756, 8.474, 9.159], [8.5, 3.417, 5.045], [6.584, 8.789, 7.965], [3.872, 0.6, 11.272], [2.239, 7.156, 12.817], [1.533, 9.385, 6.984], [3.312, 3.668, 7.278], [7.314, 9.8, 9.014], [4.696, 0.135, 16.022], [0.505, 9.265, 9.377], [5.182, 1.82, 7.72], [2.401, 0.537, 12.037], [5.522, 2.408, 12.181], [2.839, 3.206, 13.011], [1.046, 8.33, 8.163], [1.062, 0.544, 11.121], [7.655, 10.086, 25.509], [4.157, 1.021, 27.037], [7.683, 7.379, 23.105], [0.735, 0.463, 21.144], [0.69, 9.833, 23.353], [6.051, 3.334, 22.861], [7.625, 9.899, 23.413], [0.419, 2.099, 22.624], [9.488, 3.401, 22.971], [9.402, 5.954, 25.228], [0.65, 4.834, 25.513], [2.405, 0.698, 25.225], [2.403, 5.945, 25.219], [7.845, 5.696, 19.548], [9.405, 0.703, 25.217], [2.45, 7.045, 21.402], [0.618, 6.004, 21.501], [5.904, 7.421, 26.61], [0.652, 1.02, 27.038], [4.134, 4.237, 23.181], [4.149, 10.781, 21.418], [0.65, 3.462, 26.988], [5.864, 6.949, 21.366], [0.68, 4.62, 23.379], [4.149, 3.463, 26.992], [7.647, 5.965, 21.544], [2.402, 3.419, 25.031], [5.957, 9.614, 21.359], [4.156, 5.796, 21.483], [7.651, 6.273, 27.044], [9.48, 4.593, 21.364], [7.94, 2.316, 22.314], [2.395, 9.627, 21.335], [0.576, 9.663, 19.412], [9.403, 8.676, 25.031], [5.903, 8.674, 25.027], [5.869, 8.327, 22.935], [9.404, 7.424, 26.616], [4.154, 6.272, 27.033], [6.003, 4.446, 21.265], [9.405, 3.427, 25.03], [7.66, 4.64, 23.366], [2.404, 7.418, 26.606], [2.404, 8.671, 25.022], [9.405, 2.17, 26.611], [5.905, 0.702, 25.22], [5.904, 2.168, 26.615], [2.218, 3.244, 22.809], [2.741, 1.696, 21.69], [7.655, 1.02, 27.037], [0.654, 10.085, 25.509], [2.404, 2.168, 26.616], [9.416, 8.602, 22.898], [5.554, 5.75, 15.088], [7.653, 8.715, 26.983], [2.379, 8.394, 22.971], [4.153, 8.713, 26.981], [7.656, 3.462, 26.985], [4.153, 4.83, 25.512], [5.904, 5.949, 25.221], [7.654, 4.837, 25.515], [0.428, 1.843, 19.794], [10.142, 3.146, 17.565], [9.358, 7.256, 21.266], [0.656, 8.714, 26.982], [4.155, 10.084, 25.509], [7.049, 3.888, 17.388], [7.439, 0.489, 21.604], [0.656, 6.272, 27.039], [5.565, 1.588, 22.094], [5.899, 3.423, 25.034], [2.264, 9.836, 16.958], [0.243, 0.676, 17.532], [7.864, 2.63, 14.999], [7.496, 1.056, 19.697], [3.24, 8.482, 14.874], [2.219, 4.489, 21.265], [2.648, 8.338, 19.152], [9.334, 10.148, 21.487], [4.348, 8.251, 17.186], [1.128, 5.421, 16.609], [5.498, 2.886, 15.765], [3.855, 4.238, 16.965], [5.947, 6.107, 17.895], [7.049, 7.18, 13.352], [8.473, 6.824, 16.539], [4.134, 9.786, 23.326], [8.78, 8.709, 14.892], [8.463, 3.28, 19.309], [1.911, 4.266, 18.544], [4.147, 7.181, 23.165], [8.849, 9.791, 17.081], [6.901, 8.162, 18.745], [1.672, 4.309, 13.465], [0.75, 6.247, 19.503], [3.95, 5.954, 19.498], [0.59, 7.332, 23.083], [6.215, 10.165, 18.119], [9.271, 4.68, 15.916], [2.987, 5.748, 15.236], [8.542, 6.759, 11.536], [9.234, 7.757, 18.707]]}, "run_times": ["melt and quench of 2 cells with the learned potential PET-MAD, 64 runs (174 atoms): 2,699 to 5,147 s each on 4 vCPUs (AMD EPYC, Intel Xeon).", "r²SCAN relaxation, 128 runs (174 atoms): 419 to 4,135 s each on 16 vCPUs (AMD EPYC, Intel Xeon).", "a step, with no result as it stopped with an error, 8 runs: 7 to 9 s each on 16 vCPUs (AMD EPYC, Intel Xeon)."]}